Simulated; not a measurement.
{"formula": "NpIr2Si2", "space_group": "P4/nmm", "property": "relaxed structure and formation energy", "method": {"name": "r²SCAN", "program": "dft", "known_error": "On compounds of Pa to Cm in our tests, with or without rVV10, it missed over 50 measured formation enthalpies by 0.07 to 0.08 eV per atom and 147 volumes by 2.2% on average. Its competing phases and elements may have used any of our builds."}, "notes": ["A learned potential took the relaxation's first steps, and DFT finished it. No distortion of lower symmetry was looked for, except any that an order of spins or orbitals brings, so the crystal may be unstable against one.", "In our tests the cohesive energies of 22 transition metals missed by 0.4 eV per atom on average, and a compound carries its elements' errors in proportion.", "In our tests the cohesive energies of Th to Cm missed by up to 1 eV per atom.", "The states at the Fermi level are averaged over about 0.1 eV.", "A label such as Ir1 counts that element's sites, in the structure's order.", "The formation energy is relative to α-Np, fcc Ir and diamond Si.", "A real form can lie above another if it is made at high pressure or temperature. DFT can also misrank two forms, as r²SCAN puts rutile above anatase, and hcp Co above bcc.", "A partly filled 5f shell has several states in r²SCAN, and a calculation can end in one that is up to 0.1 eV per atom above the lowest, with another gap and another ranking of the magnetic orders. In our tests, r²SCAN's volumes for metals with moments on uranium, plutonium or americium ran from 6% too small to 15% too large.", "The moments on neptunium are the spins alone, without the orbital moment, which opposes the spin and is usually as large or larger. The real moments on neptunium, and their order, may be quite different, and in many such metals they vanish.", "Neptunium has no stable isotope, so this crystal is radioactive.", "DFT can miss strong correlation in the 5f bands of neptunium, so the real states at the Fermi level may be quite different.", "r²SCAN can give a metal moments that are too large, or that the real one lacks, and can choose the wrong order."], "caution": "Some of these results are doubtful; see the notes after them.", "values": {"formation_energy_eV_per_atom": -1.027, "energy_above_hull_meV_per_atom": 10, "cohesive_energy_eV_per_atom": 6.62, "band_gap_eV": 0.0, "states_at_fermi_level_per_eV_per_atom": 0.49, "unenhanced_sommerfeld_coefficient_mJ_per_K2_per_mol_of_atoms": 1.16, "density_g_per_cm3": 13.32, "volume_Å3_per_atom": 16.89, "magnetic_order": "antiferromagnetic", "kind_of_order_is_decided_in_this_method": true, "net_moment_μB_per_formula_unit": 0.0, "formation_energy_with_spin_orbit_eV_per_atom": -1.006, "band_gap_with_spin_orbit_eV": 0.0, "states_at_fermi_level_with_spin_orbit_per_eV_per_atom": 0.5, "dimensions_of_bonding": 3, "is_polar": false, "nearest_neighbours_Å": {"Ir–Si": 2.38, "Np–Ir": 3.14}, "neighbours": {"Np": "8 Ir (4 at 3.14 and 4 at 3.26 Å) and 8 Si (4 at 3.17 and 4 at 3.18 Å) [1 more Si at 3.80 Å]", "Ir1": "4 Si at 2.44 Å, 4 Ir at 2.93 Å and 4 Np at 3.26 Å", "Ir2": "5 Si (1 at 2.38 and 4 at 2.42 Å) and 4 Np at 3.14 Å", "Si1": "4 Ir at 2.42 Å, 4 Si at 2.93 Å and 4 Np at 3.17 Å", "Si2": "5 Ir (1 at 2.38 and 4 at 2.44 Å) and 4 Np at 3.18 Å [1 more Np at 3.80 Å]"}, "lowest_mixture_of_other_formulas": [{"formula": "Np2Ir3Si5", "space_group": "Ibam", "share_of_atoms": 0.556, "formation_energy_eV_per_atom": -0.943, "structure_is_from": "Alexandria"}, {"formula": "NpIr6Si4", "space_group": "P-6m2", "share_of_atoms": 0.244, "formation_energy_eV_per_atom": -0.852, "structure_is_from": "Alexandria"}, {"formula": "Np2Ir3Si", "space_group": "P6_3/mmc", "share_of_atoms": 0.2, "formation_energy_eV_per_atom": -0.907, "structure_is_from": "Alexandria"}], "energy_above_that_mixture_meV_per_atom": -114}, "structure": {"origin_choice": 2, "cell": {"a": 4.143, "c": 9.844}, "sites": [["Np", "2c", 0.25, 0.25, 0.2563], ["Ir", "2a", 0.75, 0.25, 0], ["Ir", "2c", 0.25, 0.25, 0.6277], ["Si", "2b", 0.75, 0.25, 0.5], ["Si", "2c", 0.25, 0.25, 0.8699]], "relaxed_in": "r²SCAN", "before_relaxation": {"source": "a calculated one from the Materials Project", "space_group": "P4/nmm", "origin_choice": 2, "cell": {"a": 4.123, "c": 9.855}, "sites": [["Np", "2c", 0.25, 0.25, 0.2565], ["Ir", "2a", 0.75, 0.25, 0], ["Ir", "2c", 0.25, 0.25, 0.6287], ["Si", "2b", 0.75, 0.25, 0.5], ["Si", "2c", 0.25, 0.25, 0.8698]]}}, "notes_on_the_results": {"notes": ["The values with spin–orbit coupling rest on a further run, with no atom moved and the spins started along c. All the others leave it out. With Pa to Cm we haven't tested the coupling's effect on the formation energy, which can differ much between functionals. The coupling's change in the states at the Fermi level is only rough, above all near a band's edge, since its tetrahedra aren't corrected for the bands' curvature.", "The hull is built from a list of measured and predicted phases of these elements, in the same method. Most of those were relaxed by a learned potential and then loosely by DFT, which in a few left the potential's cell as it was. Where a further search of such a phase's structure and magnetic order ended lower and lowers the hull, that result counts.", "The crystal lies 10 meV per atom above another structure of this formula, one built by analogy with a form of UIr₂Si₂, in space group I4/mmm. That structure has a formation energy of −1.037 eV per atom and 16.7 Å³ per atom, and is listed with 5 atoms in its primitive cell. On its own mesh of k-points, that structure's gap is zero in r²SCAN.", "The relaxed crystal is itself among the listed phases, one from the Materials Project, and the Materials Project or the COD lists a sample in its space group.", "In its magnetic order, a distortion strains the crystal by up to 1.1% and shifts atoms by up to 0.02 Å, which is averaged out in the structure that is given."]}, "run_times": {"relaxation_and_ground_state": ["r²SCAN single point, 3 runs (10 atoms, spin-polarised): from 23 s (64 k-points) to 64 s (256 k-points, light settings) on 4 vCPUs (AMD EPYC), summing to 2.4 min.", "r²SCAN single point, 10 runs (spin-polarised): from 18 s (10 atoms, 576 k-points) to 3.9 min (20 atoms, 128 k-points, light settings) on 16 vCPUs (AMD EPYC), summing to 16 min.", "r²SCAN relaxation, 7 runs (spin-polarised): from 56 s (10 atoms, 256 k-points, 6 steps) to 15 min (20 atoms, 120 k-points, 10 steps) on 16 vCPUs (AMD EPYC), summing to 53 min.", "r²SCAN single point with band energies (20 atoms, 252 k-points, bands at 205 k-points, spin-polarised): 6.5 min on 16 vCPUs (AMD EPYC).", "r²SCAN single point with density of states (20 atoms, 72 k-points, 576-point k-mesh for the density of states, spin-polarised): 75 s on 16 vCPUs (AMD EPYC).", "r²SCAN+SOC single point with density of states (20 atoms, 72 k-points, 576-point k-mesh for the density of states): 22 min on 16 vCPUs (AMD EPYC).", "Together these used 26 vCPU-hours."]}}